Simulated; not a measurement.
{"formula": "C30H34", "space_group": "P-1", "property": "electric field gradients and quadrupole couplings", "method": {"name": "r²SCAN+rVV10", "program": "dft", "known_error": "In our tests on 74 crystals, 83 quadrupole couplings of various elements lay typically 10% from the measured ones, and within 25% four times in five, though small ones can be far off."}, "notes": ["The gradients are for atoms at rest. Vzz is the tensor's principal value of largest size. A coupling is the size of eQVzz/h, for the isotope's tabulated quadrupole moment Q (Stone, IAEA, INDC(NDS)-0833, 2021). A site's number counts its element's sites in the structure's order.", "Our tests had no ²H. Where water or a CH₃, NH₃ or NH₄ group turns, a measured coupling is an average, and can be far smaller."], "caution": "Some of these results are doubtful; see the notes after them.", "values": {"sites": {"C1": {"Vzz_1e21_V_per_m2": 2.57, "asymmetry": 0.17}, "C2": {"Vzz_1e21_V_per_m2": 2.81, "asymmetry": 0.32}, "C3": {"Vzz_1e21_V_per_m2": 2.99, "asymmetry": 0.19}, "C4": {"Vzz_1e21_V_per_m2": 2.57, "asymmetry": 0.16}, "C5": {"Vzz_1e21_V_per_m2": -1.7, "asymmetry": 0.95}, "C6": {"Vzz_1e21_V_per_m2": 3.01, "asymmetry": 0.21}, "C7": {"Vzz_1e21_V_per_m2": 2.89, "asymmetry": 0.33}, "C8": {"Vzz_1e21_V_per_m2": -1.96, "asymmetry": 0.04}, "C9": {"Vzz_1e21_V_per_m2": -2.5, "asymmetry": 0.12}, "C10": {"Vzz_1e21_V_per_m2": 1.3, "asymmetry": 0.24}, "C11": {"Vzz_1e21_V_per_m2": 1.05, "asymmetry": 0.38}, "C12": {"Vzz_1e21_V_per_m2": -0.42, "asymmetry": 0.96}, "C13": {"Vzz_1e21_V_per_m2": 0.32, "asymmetry": 0.81}, "C14": {"Vzz_1e21_V_per_m2": -0.37, "asymmetry": 0.52}, "C15": {"Vzz_1e21_V_per_m2": -0.48, "asymmetry": 0.71}, "H1": {"Vzz_1e21_V_per_m2": 2.89, "asymmetry": 0.07, "Vzz_axis": "towards a neighbouring C", "isotope": "2H", "quadrupole_coupling_size_MHz": 0.2, "highest_NQR_line_MHz": 0.153}, "H2": {"Vzz_1e21_V_per_m2": 2.85, "asymmetry": 0.07, "Vzz_axis": "towards a neighbouring C", "isotope": "2H", "quadrupole_coupling_size_MHz": 0.197, "highest_NQR_line_MHz": 0.151}, "H3": {"Vzz_1e21_V_per_m2": 2.65, "asymmetry": 0.03, "Vzz_axis": "towards a neighbouring C", "isotope": "2H", "quadrupole_coupling_size_MHz": 0.183, "highest_NQR_line_MHz": 0.138}, "H4": {"Vzz_1e21_V_per_m2": 2.9, "asymmetry": 0.06, "Vzz_axis": "towards a neighbouring C", "isotope": "2H", "quadrupole_coupling_size_MHz": 0.2, "highest_NQR_line_MHz": 0.153}, "H5": {"Vzz_1e21_V_per_m2": 2.85, "asymmetry": 0.06, "Vzz_axis": "towards a neighbouring C", "isotope": "2H", "quadrupole_coupling_size_MHz": 0.197, "highest_NQR_line_MHz": 0.151}, "H6": {"Vzz_1e21_V_per_m2": 2.74, "asymmetry": 0.03, "Vzz_axis": "towards a neighbouring C", "isotope": "2H", "quadrupole_coupling_size_MHz": 0.19, "highest_NQR_line_MHz": 0.144}, "H7": {"Vzz_1e21_V_per_m2": 2.7, "asymmetry": 0.03, "Vzz_axis": "towards a neighbouring C", "isotope": "2H", "quadrupole_coupling_size_MHz": 0.187, "highest_NQR_line_MHz": 0.141}, "H8": {"Vzz_1e21_V_per_m2": 2.79, "asymmetry": 0.02, "Vzz_axis": "towards a neighbouring C", "isotope": "2H", "quadrupole_coupling_size_MHz": 0.193, "highest_NQR_line_MHz": 0.146}, "H9": {"Vzz_1e21_V_per_m2": 2.71, "asymmetry": 0.03, "Vzz_axis": "towards a neighbouring C", "isotope": "2H", "quadrupole_coupling_size_MHz": 0.187, "highest_NQR_line_MHz": 0.142}, "H10": {"Vzz_1e21_V_per_m2": 2.67, "asymmetry": 0.03, "Vzz_axis": "towards a neighbouring C", "isotope": "2H", "quadrupole_coupling_size_MHz": 0.185, "highest_NQR_line_MHz": 0.14}, "H11": {"Vzz_1e21_V_per_m2": 2.74, "asymmetry": 0.02, "Vzz_axis": "towards a neighbouring C", "isotope": "2H", "quadrupole_coupling_size_MHz": 0.189, "highest_NQR_line_MHz": 0.143}, "H12": {"Vzz_1e21_V_per_m2": 2.84, "asymmetry": 0.02, "Vzz_axis": "towards a neighbouring C", "isotope": "2H", "quadrupole_coupling_size_MHz": 0.196, "highest_NQR_line_MHz": 0.148}, "H13": {"Vzz_1e21_V_per_m2": 2.75, "asymmetry": 0.03, "Vzz_axis": "towards a neighbouring C", "isotope": "2H", "quadrupole_coupling_size_MHz": 0.19, "highest_NQR_line_MHz": 0.144}, "H14": {"Vzz_1e21_V_per_m2": 2.74, "asymmetry": 0.03, "Vzz_axis": "towards a neighbouring C", "isotope": "2H", "quadrupole_coupling_size_MHz": 0.189, "highest_NQR_line_MHz": 0.143}, "H15": {"Vzz_1e21_V_per_m2": 2.71, "asymmetry": 0.02, "Vzz_axis": "towards a neighbouring C", "isotope": "2H", "quadrupole_coupling_size_MHz": 0.187, "highest_NQR_line_MHz": 0.141}, "H16": {"Vzz_1e21_V_per_m2": 2.79, "asymmetry": 0.03, "Vzz_axis": "towards a neighbouring C", "isotope": "2H", "quadrupole_coupling_size_MHz": 0.193, "highest_NQR_line_MHz": 0.146}, "H17": {"Vzz_1e21_V_per_m2": 2.71, "asymmetry": 0.03, "Vzz_axis": "towards a neighbouring C", "isotope": "2H", "quadrupole_coupling_size_MHz": 0.187, "highest_NQR_line_MHz": 0.142}}}, "structure": {"cell": {"a": 7.402, "b": 9.107, "c": 9.128, "alpha": 108.46, "beta": 107.4, "gamma": 94.6}, "sites": [["C", "2i", 0.0005, 0.471, 0.1439], ["C", "2i", -0.0017, 0.4376, 0.2849], ["C", "2i", 0.0649, 0.7121, 0.7263], ["C", "2i", 0.0642, 0.6563, 0.012], ["C", "2i", 0.0645, 0.6262, 0.155], ["C", "2i", 0.1275, 0.8378, 0.8796], ["C", "2i", 0.127, 0.8105, 0.0185], ["C", "2i", 0.129, 0.7519, 0.3084], ["C", "2i", 0.1857, 0.8625, 0.438], ["C", "2i", 0.2555, 0.0017, 0.5866], ["C", "2i", 0.3214, 0.149, 0.5547], ["C", "2i", 0.3941, 0.2945, 0.7109], ["C", "2i", 0.4309, 0.2612, 0.1993], ["C", "2i", 0.4534, 0.443, 0.6804], ["C", "2i", 0.4816, 0.4094, 0.1651], ["H", "2i", 0.0484, 0.5344, 0.4022], ["H", "2i", 0.0673, 0.7349, 0.6172], ["H", "2i", 0.1411, 0.023, 0.6402], ["H", "2i", 0.1751, 0.9564, 0.8871], ["H", "2i", 0.1748, 0.9067, 0.1364], ["H", "2i", 0.2007, 0.1679, 0.4629], ["H", "2i", 0.281, 0.3114, 0.7662], ["H", "2i", 0.3036, 0.2633, 0.2367], ["H", "2i", 0.3312, 0.4594, 0.5872], ["H", "2i", 0.3751, 0.9819, 0.6794], ["H", "2i", 0.3574, 0.4235, 0.0722], ["H", "2i", 0.4027, 0.1545, 0.0916], ["H", "2i", 0.4349, 0.1284, 0.5009], ["H", "2i", 0.4032, 0.6028, 0.8879], ["H", "2i", 0.4313, 0.5722, 0.3725], ["H", "2i", 0.4498, 0.7477, 0.7006], ["H", "2i", 0.5168, 0.2752, 0.8011]], "relaxed_in": "r²SCAN+rVV10", "starting_structure": "a measured one from the Crystallography Open Database"}, "ground_state": {"method": "r²SCAN+rVV10", "program": "dft", "energy_above_hull_meV_per_atom": 145, "magnetic_order": "none"}, "notes_on_the_results": {"notes": ["Where the asymmetry is near 1, Vzz's sign and axis say little.", "The remaining notes are on the crystal's structure and ground state.", "Its volume ends 8% smaller than in the measured structure from which it began. The calculation leaves out thermal and zero-point expansion.", "In our tests on crystals of molecules, so narrow a gap in r²SCAN+rVV10 was typically 25 to 40% narrower than HSE06's, which may itself be too narrow."]}, "run_times": {"this_property": ["r²SCAN+rVV10 single point with electric field gradients (64 atoms, 80 k-points): 29 s on 16 vCPUs (Intel Xeon)."]}}